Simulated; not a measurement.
{"formula": "NaYHgCl6", "space_group": "P-31c", "property": "Bader charges", "method": {"name": "r²SCAN+rVV10, with Bader's analysis of the density", "program": "our DFT code", "known_error": "In our tests on over 100 crystals, our DFT code's and VASP's mean charges of an element differed by 0.01 e in the median, and by about 0.3 e at most, in perchlorates, where our DFT code's match a calculation with all the electrons."}, "notes": ["A Bader charge is not an oxidation state: in a salt it's usually smaller, and in an alloy it also counts how the atoms share the space.", "Our own script averages the atoms' charges, and gives any maximum of the density on a bond between two like atoms of a non-metal or metalloid to those atoms.", "The values leave out spin–orbit coupling.", "The remaining notes are on the crystal's structure and ground state.", "The gap of a halide in r²SCAN+rVV10 is typically 25 to 35% too narrow, by our tests."], "structure": {"cell": {"a": 6.729, "c": 12.156}, "sites": [["Na", "2b", 0, 0, 0], ["Y", "2c", "1/3", "2/3", 0.25], ["Hg", "2d", "2/3", "1/3", 0.25], ["Cl", "12i", 0.0042, 0.3499, 0.1263]], "relaxed_in": "r²SCAN+rVV10", "starting_structure": "a calculated one from the Alexandria database"}, "values": {"mean_charges_e": {"Na": 0.89, "Y": 2.19, "Hg": 0.97, "Cl": -0.68}, "mean_basin_volumes_Å3": {"Na": 9.4, "Y": 13.9, "Hg": 19.6, "Cl": 32.4}}, "ground_state": {"method": "r²SCAN+rVV10", "program": "our DFT code", "energy_above_hull_meV_per_atom": 25, "magnetic_order": "none"}, "run_times": {"this_property": ["Our DFT code, r²SCAN+rVV10 single point with Bader charges (18 atoms, 108 k-points): 6 s on 16 vCPUs (AMD EPYC)."]}}